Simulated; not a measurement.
{"formula": "Y4Ni3Rh", "space_group": "Pmm2", "property": "electric field gradients and quadrupole couplings", "method": {"name": "r²SCAN", "program": "our DFT code", "known_error": "In our tests on 74 crystals, 83 quadrupole couplings of various elements lay typically 10% from the measured ones, and within 25% four times in five, though small ones can be far off."}, "notes": ["The gradients are for atoms at rest. Vzz is the tensor's principal value of largest size. A coupling is the size of eQVzz/h, for the isotope's tabulated quadrupole moment Q (Stone, IAEA, INDC(NDS)-0833, 2021). A site's number counts its element's sites in the structure's order."], "caution": "Some of these results are doubtful; see the notes after them.", "structure": {"cell": {"a": 3.84, "b": 4.063, "c": 10.466}, "sites": [["Y", "1a", 0, 0, 0], ["Y", "1b", 0, 0.5, 0.2815], ["Y", "1c", 0.5, 0, 0.5007], ["Y", "1d", 0.5, 0.5, 0.7809], ["Ni", "1a", 0, 0, 0.7058], ["Ni", "1b", 0, 0.5, 0.5753], ["Ni", "1c", 0.5, 0, 0.2196], ["Rh", "1d", 0.5, 0.5, 0.063]], "relaxed_in": "r²SCAN", "starting_structure": "a calculated one from the Alexandria database"}, "values": {"sites": {"Y1": {"Vzz_1e21_V_per_m2": -3.12, "asymmetry": 0.92}, "Y2": {"Vzz_1e21_V_per_m2": -2.37, "asymmetry": 0.42}, "Y3": {"Vzz_1e21_V_per_m2": 1.38, "asymmetry": 1.0}, "Y4": {"Vzz_1e21_V_per_m2": 1.38, "asymmetry": 0.86}, "Ni1": {"Vzz_1e21_V_per_m2": 2.58, "asymmetry": 0.52, "Vzz_axis": "along a", "isotope": "61Ni", "quadrupole_coupling_size_MHz": 10.1, "highest_NQR_line_MHz": 5.28}, "Ni2": {"Vzz_1e21_V_per_m2": 2.65, "asymmetry": 0.44, "Vzz_axis": "along a", "isotope": "61Ni", "quadrupole_coupling_size_MHz": 10.4, "highest_NQR_line_MHz": 5.37}, "Ni3": {"Vzz_1e21_V_per_m2": 3.26, "asymmetry": 0.31, "Vzz_axis": "along a", "isotope": "61Ni", "quadrupole_coupling_size_MHz": 12.8, "highest_NQR_line_MHz": 6.49}, "Rh": {"Vzz_1e21_V_per_m2": 4.83, "asymmetry": 0.08}}}, "ground_state": {"method": "r²SCAN", "program": "our DFT code", "energy_above_hull_meV_per_atom": 9, "magnetic_order": "none"}, "notes_on_the_results": {"notes": ["By Löwdin's projections, Ni1's d orbitals hold 8.92 electrons, and dxy + dx²−y² − (dxz + dyz)/2 − dz² is −0.04, with z along the axis of Vzz; Ni2's d orbitals hold 8.92 electrons, and dxy + dx²−y² − (dxz + dyz)/2 − dz² is −0.04, with z along the axis of Vzz; Ni3's d orbitals hold 8.90 electrons, and dxy + dx²−y² − (dxz + dyz)/2 − dz² is −0.03, with z along the axis of Vzz. These counts move charge from anions to cations, so they compare only between sites with like neighbours, and to about 0.03 electron. A positive imbalance makes Vzz more positive, but uneven p orbitals, which aren't counted, often outweigh it.", "The gradient at Ni1, Ni2 and Ni3 is less sure than the known error says. In our repeats of gradients over 0.3 × 10²¹ V/m² that passed our other checks, our DFT code's and VASP's sizes differed by over a quarter at 17 of 48 sites of Ni and 12 of 44 of Ir, against 4% of all others.", "At Y1, Y2, Y3, Y4 and Rh, a coarser mesh of k-points may change the gradient by up to a quarter, or by 0.04 × 10²¹ V/m² where it is small.", "Where the asymmetry is near 1, Vzz's sign and axis say little."]}, "run_times": {"this_property": ["Our DFT code, r²SCAN single point with electric field gradients, 2 runs (8 atoms): 28 s (1,170 k-points) and 42 s (2,400 k-points) on 16 vCPUs (AMD EPYC).", "Our DFT code, r²SCAN single point (8 atoms, 528 k-points): 53 s on 4 vCPUs (AMD EPYC).", "Together these used 22 vCPU-minutes."]}}